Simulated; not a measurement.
{"material": "amorphous SiO₂/largely crystalline HfO₂ with an oxide layer of 50% La and 50% Ta", "family": "dipole layers between amorphous silica and largely crystalline hafnia", "design": {"dopant": "La", "codopant": "Ta", "share": 50}, "added_cations_1e14_per_cm2": {"La": 3.63, "Ta": 3.63}, "method": "Learned potentials made this structure. NEP89 quenched the two films, and PET-MAD relaxed them, and then, with every mass set to 25 u, melted the middle of the stack at 5000 K, held it at 3200 K for 4.5 ps, cooled it to 1400 K in 9 ps and then to 100 K, and relaxed it. r²SCAN at 500 eV (PAW, Γ point, dipole correction) then relaxed it for up to 12 steps, towards 0.12 eV/Å. Atoms tagged 0 stayed where the potentials put them, and those tagged 2 moved as one body. The undoped stacks' and crystalline oxides' values were calculated beforehand in the DFT code, with the same PAW files. A threshold shift is the vacuum step of a blank, which is the same stack with a layer of HfO₂, less this stack's.", "check_against_measurements": "This method missed its check: for six elements, differences between mean shifts were 0.32 V off, where 0.25 was allowed and predicting no change gives 0.44. That supports a large change's direction, and not its size. The other quantities are unchecked.", "limits": "There is no silicon channel, gate metal or fixed charge, and the layer was put at the interface by hand. The potentials have no explicit long-range electrostatics. PET-MAD's energies favour large dipoles more than r²SCAN's do, so it probably exaggerates differences between layers. The slab's free faces can set its gap. The melt's height is fixed by an assumed volume for each oxide, which the added thickness mostly repeats.", "note": "This is one small glass. Its step scatters from glass to glass by 0.6 to 1.2 V, depending on the layer, so only the mean of many is a prediction. A state's shares are as the DFT code divides it among the atoms, and another division would give other shares.", "zero_of_the_shifts": "The blank only adds HfO₂ to HfO₂, which should shift nothing, yet its vacuum step lies 0.26 ± 0.05 V from that of the stack with no layer, for an unknown cause. So the zero of these shifts is unsure by about that much, and those from the blank were mostly more negative than the measured ones.", "threshold_shift_of_all_cells_V": {"mean": -0.384, "standard_error": 0.066, "cells": 128, "mean_from_the_stack_with_no_layer": -0.119}, "r2SCAN": {"vacuum_step_hafnia_less_silica_eV": -1.505, "slab_gap_eV": 4.055, "highest_filled_state_shares": {"O": 0.93, "Si": 0.02, "Hf": 0.0, "La": 0.04, "Ta": 0.0}, "lowest_empty_state_shares": {"O": 0.37, "Si": 0.01, "Hf": 0.08, "La": 0.02, "Ta": 0.52}, "threshold_shift_V": 0.36, "largest_force_left_eV_per_angstrom": 0.359, "dopants": {"La": {"effective_coordination_number": 5.21, "oxygen_bond_angstrom": 2.408, "share_of_its_oxygens_on_Si": 0.56, "share_of_its_oxygens_on_Hf": 0.22}, "Ta": {"effective_coordination_number": 5.18, "oxygen_bond_angstrom": 1.947, "share_of_its_oxygens_on_Si": 0.2, "share_of_its_oxygens_on_Hf": 0.6}}, "Si_O_Si_bridges": 42, "oxygens_on_one_Si": 12, "O_O_bonds": 0}, "structure_from_the_learned_potentials": {"cell_angstrom": [10.5, 10.5, 30.0], "elements": "O O O O O O O O O Si O O Si Si O Si Si Si O O O O O O O Si O O O O O Si O O O O O O O O O O Si Si Si O Si O O O Si O O O Si Si O O Si Si Si O Si O Si Si O O Si O Si Si O Hf O O Hf Hf Hf O O Hf Hf O O O O Hf O O O O Hf Hf Hf Hf Hf O O O O Hf Hf O O O Hf O Hf O O O Hf Hf O O Hf O O Hf O Hf O O O Hf Hf O O O O O O Hf O O O O O O O O O O La O O O O O O La O O O O O Ta O Ta Ta Ta O O O O La La", "tags": "011011101101010001010010001001110010000111001101111111010001000001001111211122121221111211221111112221122222122211212222221212211111221222121111111111111111111111111111", "positions_angstrom": [[2.528, 2.356, 7.964], [2.457, 7.305, 11.111], [9.388, 10.349, 10.98], [9.384, 2.866, 5.691], [2.733, 3.072, 12.401], [9.63, 0.187, 13.591], [1.434, 8.932, 13.33], [5.701, 1.542, 8.349], [4.058, 1.945, 10.38], [2.413, 8.335, 9.902], [9.777, 0.232, 5.961], [9.366, 5.231, 10.063], [1.121, 2.605, 8.738], [9.529, 0.894, 15.085], [4.651, 5.591, 5.422], [5.046, 5.304, 8.576], [5.757, 1.38, 6.737], [10.067, 9.348, 9.887], [10.267, 6.33, 7.777], [5.154, 7.404, 15.593], [6.161, 8.542, 8.079], [0.676, 4.146, 8.582], [5.777, 2.678, 13.247], [8.3, 8.687, 6.41], [2.06, 7.514, 8.562], [2.782, 2.344, 6.346], [2.74, 0.409, 11.984], [6.246, 7.569, 5.636], [6.214, 5.723, 7.544], [10.301, 6.359, 12.308], [1.189, 9.445, 9.976], [9.274, 6.479, 11.076], [2.756, 3.814, 5.658], [6.211, 10.37, 6.262], [6.678, 2.272, 10.662], [10.495, 1.789, 7.897], [9.468, 9.701, 8.416], [2.093, 6.323, 6.252], [4.251, 1.66, 6.123], [3.902, 9.001, 9.602], [1.42, 2.16, 10.275], [6.272, 8.535, 10.725], [6.706, 8.83, 6.582], [8.045, 3.649, 6.278], [2.656, 9.962, 13.33], [2.471, 9.147, 16.409], [3.29, 5.213, 6.24], [5.834, 7.353, 13.101], [7.281, 0.679, 12.498], [4.921, 6.615, 9.52], [2.715, 1.891, 11.282], [5.398, 4.017, 9.435], [8.11, 8.76, 12.696], [7.735, 6.482, 11.596], [1.117, 7.121, 7.291], [6.987, 2.271, 12.242], [1.428, 1.684, 5.697], [7.371, 4.934, 5.45], [9.78, 4.975, 8.543], [8.598, 10.314, 12.382], [6.162, 5.963, 5.939], [6.855, 2.518, 6.301], [9.676, 9.382, 6.845], [8.59, 4.231, 7.718], [10.389, 1.69, 6.265], [5.315, 8.202, 9.439], [3.717, 4.89, 7.77], [0.492, 8.458, 6.6], [6.914, 7.802, 12.017], [9.574, 7.846, 10.256], [5.422, 2.42, 9.681], [4.526, 7.634, 14.034], [3.456, 9.177, 24.578], [8.736, 6.51, 16.798], [8.102, 0.405, 15.667], [1.636, 6.472, 19.36], [1.707, 2.776, 24.148], [1.707, 8.025, 24.146], [0.017, 4.643, 19.218], [6.958, 6.736, 24.515], [8.518, 6.202, 14.894], [3.456, 5.362, 23.048], [5.207, 8.025, 24.147], [0.094, 7.317, 16.548], [4.201, 3.804, 17.702], [4.046, 1.597, 19.522], [9.01, 3.339, 19.655], [10.46, 0.112, 23.047], [7.033, 5.421, 20.863], [3.374, 6.333, 17.385], [10.454, 3.927, 24.572], [5.206, 9.492, 22.759], [1.934, 1.467, 20.165], [5.05, 10.42, 20.17], [5.423, 6.902, 20.49], [8.88, 7.21, 20.612], [3.092, 4.935, 19.05], [5.369, 5.723, 18.828], [10.458, 6.738, 24.514], [3.458, 1.487, 24.521], [1.707, 4.241, 22.756], [1.805, 7.634, 17.501], [7.551, 10.126, 17.384], [8.709, 9.496, 22.755], [1.709, 1.514, 22.566], [8.71, 6.767, 22.56], [8.707, 2.774, 24.141], [10.458, 9.179, 24.572], [8.656, 1.421, 20.326], [6.954, 3.925, 24.568], [5.204, 1.513, 22.56], [6.958, 1.486, 24.512], [7.249, 4.554, 19.069], [1.859, 8.194, 20.66], [5.207, 6.764, 22.563], [0.027, 0.843, 20.784], [5.205, 2.775, 24.142], [8.706, 4.244, 22.753], [8.712, 1.516, 22.559], [10.456, 5.361, 23.046], [1.709, 6.763, 22.563], [6.957, 0.109, 23.046], [1.74, 3.519, 19.894], [3.457, 3.928, 24.574], [0.935, 5.005, 14.665], [6.956, 5.361, 23.046], [3.457, 0.11, 23.052], [10.24, 5.535, 20.969], [7.085, 8.038, 20.352], [1.704, 8.971, 18.916], [3.695, 5.602, 20.854], [3.08, 10.389, 20.981], [1.71, 9.49, 22.754], [8.708, 8.028, 24.143], [6.922, 0.376, 20.904], [3.457, 6.736, 24.518], [10.457, 1.486, 24.518], [5.204, 4.242, 22.752], [8.889, 6.055, 18.908], [6.957, 9.177, 24.572], [6.525, 2.749, 19.093], [2.565, 0.583, 14.504], [8.736, 0.4, 18.661], [9.485, 4.457, 17.09], [3.923, 2.591, 14.514], [1.797, 2.505, 15.904], [0.196, 0.16, 15.924], [4.302, 8.464, 20.052], [8.203, 3.183, 12.739], [3.37, 6.553, 13.858], [10.428, 8.384, 20.828], [2.066, 5.528, 12.38], [1.398, 4.62, 17.622], [5.03, 4.684, 15.241], [5.793, 0.108, 18.264], [7.841, 8.224, 17.234], [6.217, 2.435, 16.327], [0.538, 3.865, 16.006], [4.055, 9.145, 13.651], [2.039, 0.486, 16.508], [5.132, 2.121, 17.784], [5.097, 5.826, 16.64], [9.677, 2.523, 15.185], [6.966, 5.315, 17.06], [1.583, 1.074, 18.262], [3.874, 1.163, 16.666], [10.203, 7.872, 14.119], [7.534, 3.941, 14.737]]}, "structure_after_r2SCAN": {"cell_angstrom": [10.5, 10.5, 30.0], "elements": "O O O O O O O O O Si O O Si Si O Si Si Si O O O O O O O Si O O O O O Si O O O O O O O O O O Si Si Si O Si O O O Si O O O Si Si O O Si Si Si O Si O Si Si O O Si O Si Si O Hf O O Hf Hf Hf O O Hf Hf O O O O Hf O O O O Hf Hf Hf Hf Hf O O O O Hf Hf O O O Hf O Hf O O O Hf Hf O O Hf O O Hf O Hf O O O Hf Hf O O O O O O Hf O O O O O O O O O O La O O O O O O La O O O O O Ta O Ta Ta Ta O O O O La La", "tags": "011011101101010001010010001001110010000111001101111111010001000001001111211122121221111211221111112221122222122211212222221212211111221222121111111111111111111111111111", "positions_angstrom": [[2.528, 2.356, 7.964], [2.444, 7.456, 11.113], [9.45, 10.435, 10.96], [9.384, 2.866, 5.691], [2.662, 3.13, 12.308], [9.681, 0.581, 13.5], [1.252, 9.024, 13.468], [5.701, 1.542, 8.349], [3.982, 1.9, 10.348], [2.424, 8.414, 9.85], [9.777, 0.232, 5.961], [9.268, 5.28, 10.018], [1.121, 2.605, 8.738], [9.458, 1.204, 14.999], [4.651, 5.591, 5.422], [5.046, 5.304, 8.576], [5.757, 1.38, 6.737], [10.097, 9.406, 9.879], [10.267, 6.33, 7.777], [4.951, 7.448, 15.599], [6.161, 8.542, 8.079], [0.676, 4.146, 8.582], [5.625, 2.568, 13.396], [8.3, 8.687, 6.41], [2.06, 7.514, 8.562], [2.782, 2.344, 6.346], [2.624, 0.446, 12.047], [6.246, 7.569, 5.636], [6.214, 5.723, 7.544], [10.323, 6.268, 12.22], [1.22, 9.536, 9.892], [9.271, 6.521, 11.039], [2.756, 3.814, 5.658], [6.211, 10.37, 6.262], [6.534, 2.315, 10.778], [10.495, 1.789, 7.897], [9.468, 9.701, 8.416], [2.093, 6.323, 6.252], [4.251, 1.66, 6.123], [3.925, 9.031, 9.556], [1.356, 2.133, 10.266], [6.295, 8.593, 10.723], [6.706, 8.83, 6.582], [8.045, 3.649, 6.278], [2.499, 10.023, 13.417], [2.311, 9.432, 16.582], [3.29, 5.213, 6.24], [5.931, 7.642, 13.198], [7.306, 0.738, 12.49], [4.942, 6.621, 9.531], [2.647, 1.876, 11.261], [5.344, 4.004, 9.434], [8.224, 8.902, 12.7], [7.772, 6.616, 11.65], [1.117, 7.121, 7.291], [6.855, 2.301, 12.36], [1.428, 1.684, 5.697], [7.371, 4.934, 5.45], [9.78, 4.975, 8.543], [8.684, 10.473, 12.379], [6.162, 5.963, 5.939], [6.855, 2.518, 6.301], [9.676, 9.382, 6.845], [8.59, 4.231, 7.718], [10.389, 1.69, 6.265], [5.335, 8.218, 9.445], [3.717, 4.89, 7.77], [0.492, 8.458, 6.6], [6.987, 7.972, 12.05], [9.642, 7.898, 10.276], [5.363, 2.403, 9.693], [4.509, 7.698, 13.993], [3.089, 9.525, 24.634], [8.372, 6.94, 16.874], [8.01, 0.752, 15.493], [1.329, 6.715, 19.402], [1.34, 3.124, 24.204], [1.341, 8.373, 24.202], [-0.266, 5.002, 19.23], [6.592, 7.084, 24.571], [8.292, 6.364, 15.016], [3.09, 5.709, 23.104], [4.841, 8.372, 24.203], [-0.186, 7.564, 16.647], [4.065, 4.06, 17.863], [3.844, 1.874, 19.64], [8.739, 3.714, 19.715], [10.094, 0.459, 23.103], [6.714, 5.774, 20.94], [3.099, 6.549, 17.42], [10.088, 4.274, 24.628], [4.839, 9.839, 22.814], [1.535, 1.766, 20.254], [4.736, 10.628, 20.273], [5.069, 7.198, 20.548], [8.514, 7.55, 20.668], [2.809, 5.178, 19.118], [5.107, 6.068, 18.871], [10.091, 7.085, 24.57], [3.092, 1.834, 24.576], [1.341, 4.588, 22.812], [1.541, 7.906, 17.566], [7.213, 10.695, 17.236], [8.343, 9.843, 22.81], [1.343, 1.862, 22.622], [8.344, 7.114, 22.616], [8.34, 3.122, 24.197], [10.091, 9.526, 24.628], [8.224, 1.792, 20.313], [6.588, 4.273, 24.624], [4.837, 1.86, 22.616], [6.592, 1.833, 24.567], [6.981, 4.846, 19.185], [1.501, 8.459, 20.714], [4.84, 7.111, 22.619], [-0.359, 1.226, 20.786], [4.839, 3.123, 24.198], [8.34, 4.591, 22.809], [8.346, 1.863, 22.614], [10.09, 5.708, 23.102], [1.343, 7.11, 22.619], [6.591, 0.457, 23.102], [1.436, 3.805, 19.974], [3.091, 4.276, 24.63], [0.838, 5.372, 14.74], [6.59, 5.708, 23.102], [3.091, 0.458, 23.108], [9.884, 5.894, 21.011], [6.692, 8.386, 20.438], [1.292, 9.214, 18.979], [3.361, 5.888, 20.912], [2.722, 10.74, 21.037], [1.343, 9.837, 22.81], [8.342, 8.375, 24.199], [6.582, 0.681, 20.984], [3.09, 7.083, 24.574], [10.091, 1.834, 24.574], [4.838, 4.59, 22.808], [8.568, 6.416, 18.93], [6.591, 9.524, 24.627], [6.3, 3.034, 19.352], [2.473, 0.684, 14.566], [8.358, 0.818, 18.634], [9.315, 4.764, 17.148], [3.65, 2.768, 14.445], [1.601, 2.785, 15.881], [0.06, 0.506, 15.95], [3.847, 8.71, 20.186], [7.966, 3.325, 12.898], [3.556, 6.465, 13.618], [10.065, 8.709, 20.906], [2.078, 5.585, 12.209], [1.216, 4.809, 17.697], [4.889, 4.656, 15.433], [5.474, 0.302, 18.403], [7.56, 8.73, 17.092], [6.333, 2.243, 16.786], [0.367, 4.183, 16.048], [3.878, 9.158, 13.688], [1.858, 0.766, 16.567], [4.879, 2.306, 18.001], [4.842, 5.945, 16.743], [9.58, 2.841, 15.174], [6.736, 5.545, 17.162], [1.413, 1.322, 18.326], [3.687, 1.54, 16.713], [10.139, 7.639, 14.136], [7.322, 4.0, 14.942]]}, "run_times": ["melt and quench of 2 cells with the learned potential PET-MAD, 64 runs (168 atoms): 2,310 to 6,753 s each on 4 vCPUs (AMD EPYC, Intel Xeon).", "r²SCAN relaxation, 128 runs (168 atoms): 128 to 709 s each on 16 vCPUs (AMD EPYC, Intel Xeon).", "HSE06 single point, 4 runs (168 atoms): 451 to 754 s each on 16 vCPUs (AMD EPYC)."]}